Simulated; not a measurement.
{"formula": "SrIrAuGa2", "space_group": "P4/nmm", "property": "Bader charges", "method": {"name": "r²SCAN, with Bader's analysis of the density", "program": "our DFT code", "known_error": "In our tests on over 100 crystals, our DFT code's and VASP's mean charges of an element differed by 0.01 e in the median, and by about 0.3 e at most, in perchlorates, where our DFT code's match a calculation with all the electrons."}, "notes": ["Sites are numbered by element in the order of the structure's list, and are given only where an element's atoms differ by 0.05 e or more.", "A Bader charge is not an oxidation state: in a salt it's usually smaller, and in an alloy it also counts how the atoms share the space.", "Our own script averages the atoms' charges, and gives any maximum of the density on a bond between two like atoms of a non-metal or metalloid to those atoms.", "Electrons between the atoms, as in an electride, count as an atom's unless the density has a maximum there.", "The values leave out spin–orbit coupling."], "structure": {"origin_choice": 2, "cell": {"a": 4.484, "c": 10.068}, "sites": [["Sr", "2c", 0.25, 0.25, 0.2533], ["Ir", "2c", 0.25, 0.25, 0.6187], ["Au", "2a", 0.75, 0.25, 0], ["Ga", "2b", 0.75, 0.25, 0.5], ["Ga", "2c", 0.25, 0.25, 0.8617]], "relaxed_in": "r²SCAN", "starting_structure": "a calculated one from the Open Quantum Materials Database"}, "values": {"mean_charges_e": {"Sr": 1.44, "Ir": -1.42, "Au": -0.84, "Ga": 0.41}, "charges_of_unlike_sites_e": {"Ga1": 0.44, "Ga2": 0.38}, "mean_basin_volumes_Å3": {"Sr": 18.0, "Ir": 27.4, "Au": 24.9, "Ga": 15.5}}, "ground_state": {"method": "r²SCAN", "program": "our DFT code", "energy_above_hull_meV_per_atom": 41, "magnetic_order": "none"}, "run_times": {"this_property": ["Our DFT code, r²SCAN single point with Bader charges (10 atoms, 432 k-points): 30 s on 4 vCPUs (AMD EPYC)."]}}